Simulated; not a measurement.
{"series": "GaN with n Fe on cation sites, in a cell of 48 formula units, stress-free", "what_changes": "the number n", "about": "These values are gathered from the members' own records, and the series may have further members that aren't given here. A pair of members is compared in the methods that have both. The methods disagree on it if two put it in opposite orders, each by more than any stated margin, and it's otherwise too close to tell if one is within that margin. Signs are counted likewise. A percentage is null where the mean size is within the margin. Agreement between methods doesn't show that they're right.", "quantities": [{"quantity": "the rock salt phase's energy over the wurtzite phase's, in meV per formula unit"}, {"quantity": "the wurtzite phase's gap, in eV", "methods_and_checks": ["DFT, from structures that the learned potential PET-MAD proposed. Each semilocal functional has its own relaxations, and any other method is a single point on those of r²SCAN+rVV10. The gap counts a defect's level. The nearest checks against measurements follow. The HSE06 gap, against AlScN, AlBN, AlYN and ZnMgO films: 12% off on 13 values (mark 10%); the changes are 39% off; 7 of 8 go the right way. This missed our marks."], "agreement": {"margin": 0.03, "all methods": {"on_each_pair's_order": {"agree": 8, "disagree": 2}}, "r²SCAN against r²SCAN+rVV10": {"on_each_pair's_order": {"agree": 10, "disagree": 0}, "mean_difference": 0.008, "mean_absolute_difference_as_percent_of_the_mean_size": 0.9}, "HSE06 against r²SCAN+rVV10": {"on_each_pair's_order": {"agree": 10, "disagree": 0}, "mean_difference": 1.29, "mean_absolute_difference_as_percent_of_the_mean_size": 92.7}}}, {"quantity": "the barrier to uniform reversal by the layered hexagonal structure, in meV per formula unit"}, {"quantity": "the barrier on the lowest free path found, in meV per formula unit"}]}